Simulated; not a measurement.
{"formula": "YbVO4", "space_group": "I4_1/amd", "property": "relaxed structure and ground state", "method": {"name": "rev-vdW-DF2", "program": "VASP 6.6.1", "in_general": "The crystal is relaxed with density functional theory in VASP, a plane-wave PAW code, using rev-vdW-DF2, a nonlocal van der Waals functional, with spin. DFT starts from a learned potential's guess (PET-MAD or PET-OMat) where that lies near the starting structure, and from the starting structure too where the guess goes far. A few collinear magnetic orders are tried wherever a moment survives, and the relaxation keeps the starting symmetry unless such an order lowers it. All this is at 0 K, for perfectly ordered crystals, without zero-point energy, spin–orbit coupling or a Hubbard U. VASP gives the energies, forces and stresses, and our own optimiser moves the atoms and the cell, with the stress corrected for the finite cutoff.", "caveats": ["The ground state's runs didn't search the filling of the open d or f shell, so a state of lower energy, perhaps with a gap, may have been missed."]}, "notes": ["Yb's 4f electrons are in the valence. Functionals often place such levels poorly, and we haven't tested rev-vdW-DF2 on them."], "caution": "Some of these results are doubtful; see the notes after them.", "structure": {"origin_choice": 2, "cell": {"a": 7.089, "c": 6.267}, "sites": [["Yb", "4a", 0, 0.75, 0.125], ["V", "4b", 0, 0.25, 0.375], ["O", "16h", 0, 0.0631, 0.2012]], "relaxed_in": "rev-vdW-DF2", "starting_structure": "a calculated one from the Materials Project", "before_relaxation": {"space_group": "I4_1/amd", "origin_choice": 2, "cell": {"a": 7.285, "c": 6.414}, "sites": [["Yb", "4a", 0, 0.75, 0.125], ["V", "4b", 0, 0.25, 0.375], ["O", "16h", 0, 0.0632, 0.2066]]}}, "values": {"volume_Å3_per_atom": 13.12, "density_g_per_cm3": 6.07, "formation_energy_eV_per_atom": -2.877, "band_gap_eV": 0.0, "magnetic_order": "ferromagnetic", "net_spin_moment_μB_per_formula_unit": 1.0, "largest_atomic_spin_moment_μB": 0.82}, "notes_on_the_results": {"notes": ["Relaxed YbVO₄: space group I4_1/amd, 12 atoms in the primitive cell, 13.12 Å³ per atom, 6.07 g/cm³", "Neighbours: Yb has 8 O (4 at 2.27 and 4 at 2.44 Å) [distorted YbO₈ triangular dodecahedron]. V has 4 O at 1.72 Å [VO₄ tetrahedron, angles 101 to 114°]. O has 1 V at 1.72 Å and 2 Yb at 2.27 and 2.44 Å. The shortest Yb–V distance is 3.13 Å, Yb–Yb 3.88 Å and V–V 3.88 Å.", "Formation energy: −2.877 eV per atom, from fcc Yb (space group Fm-3m), bcc V (space group Im-3m) and O₂ molecules.", "Magnetism: ferromagnetic, with a net moment of 1.00 μB per formula unit (μ₀M = 0.148 T). The moments within atomic spheres, whose radii are about 0.4 of each atom's shortest bond and so grow with it, are Yb 0.82, O 0.04 μB.", "This is the lowest state found from 20 collinear starts. On one structure close to the final one, rougher runs with fewer k-points give the states these energies in meV per Yb, by the share of Yb–Yb pairs that are opposed: parallel, 0; 1/4 at 3.88 Å, +8.7; half at 3.88 Å, +15.7; 3/4 at 3.88 Å, +17.9; all at 3.88 Å, +21. With each relaxed and with the full k-points, the best other state lies 13.4 meV per Yb higher.", "The starting symmetry leaves electrons in a partly filled degenerate level, so strains that split it were tried too, and led to this state.", "Spin–orbit coupling, which is left out here, splits an f shell's levels by itself, so the real crystal may have no such gain and no such distortion.", "Band gap (rev-vdW-DF2): none, so it is a metal. The density of states at the Fermi level, averaged over about 0.1 eV, is 1.93 per eV per atom. Its spin polarisation is 100%, in favour of the minority spin. It is a half-metal: the majority spin has a gap of 2.99 eV, with the Fermi level 0.40 eV above the gap's lower edge."]}, "run_times": {"this_calculation": ["VASP, rev-vdW-DF2 single point, 18 runs (12 atoms): from 2.1 min (3×3×3 k-mesh, spin-polarised, light settings) to 15 min (384 k-points, spin-polarised) on 16 vCPUs, summing to 1.8 h.", "VASP, rev-vdW-DF2 single point, 11 runs (spin-polarised): from 9.3 min (24 atoms, 48 k-points, light settings) to 8.1 h (48 atoms, 96 k-points) on 32 vCPUs, summing to 30 h.", "The learned potential PET-OMat, finite-difference Hessian to precondition DFT's relaxation, 5 runs: from 10 s (12 atoms) to 21 s (48 atoms) on 4 vCPUs (AMD EPYC), summing to 69 s.", "VASP, rev-vdW-DF2 relaxation, 3 runs (12 atoms, spin-polarised): from 19 min (5×5×5 k-mesh, 4 steps) to 1.7 h (5×5×5 k-mesh, 5 steps) on 16 vCPUs, summing to 2.7 h.", "VASP, rev-vdW-DF2 relaxation (24 atoms, 192 k-points, spin-polarised, 7 steps): 3.9 h on 32 vCPUs (AMD EPYC).", "VASP, rev-vdW-DF2 relaxation, unfinished (48 atoms, 96 k-points, spin-polarised): 5.0 h on 32 vCPUs (AMD EPYC).", "VASP, rev-vdW-DF2 single point with band energies (12 atoms, 288 k-points, bands at 175 k-points, spin-polarised): 66 min on 16 vCPUs (AMD EPYC).", "Together these used 1321 vCPU-hours."]}}